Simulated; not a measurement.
{"film": "amorphous In–Ga–Zn oxide (In:Ga:Zn = 2:1:2)", "defect": "one added H", "method": "Plane-wave PAW DFT in VASP 6.6.1, with the potentials In_d, Ga_d_GW, Zn, O and H, at 450 eV, in a periodic amorphous cell of about 72 metal atoms, made self-consistent at the one k-point (¼, ¼, ¼). Each run begins with a rough one in PBEsol, which in a charged cell gives a BRMIX warning, as it starts from neutral atoms. Every run is a single point at a structure that r²SCAN relaxed in our DFT code, in a cell that a learned potential had quenched. A defect's structure is a minimum from a search about one site. It needn't be the lowest there, nor its charge the stable one. The cell has one defect for about 100 O, and a uniform background cancels any charge. Its O are matched to the perfect film's by the least movement, which also names any vacant site, and a distance from the defect is from the nearest of that site and its H. r²SCAN and LAK are meta-GGAs, and HSE06 is a screened hybrid. A shift is a core electron's binding energy, as XPS sees it, less its element's mean in the perfect cell. An initial-state shift has no hole, and is that of the depth of r²SCAN's 1s level, for the metals too. A shift with the hole comes from the cost in total energy of taking an electron from one atom's O 1s, In 3d, Ga 2p or Zn 2p shell and out of the cell, while the valence electrons relax, without spin, and the atoms and the other core electrons are held. That cost less the 1s level's depth is set against its mean over eight O, or two atoms of that metal, drawn at random from the perfect cell, and the difference is added to the initial-state shift. A defect's cell is aligned with the perfect one on the levels of the half of the atoms that lie furthest from the defect. The atoms described are any hydroxyl's O, the nearest metal to any H on metal and, where electrons are trapped, the nearby metal or pair of metals whose spheres gain most s electrons in r²SCAN. Beside an H, those must also match the metals that hold the electrons in our DFT code. If that leaves no O or no metal, the most changed one is added, which is that within 4 Å whose 1s level the defect moves most, up or down. In, Ga and Zn count as bonded to O within 2.65, 2.35 and 2.5 Å, and to H within 2.45, 2.2 and 2.25, and H to O within 1.3.", "film's_making": "The film is modelled by 7 cubic, periodic and stoichiometric cells of 161 atoms, with no surface and no hydrogen of their own. A learned potential cooled each from a melt, at 10 K/ps from 1,900 to 700 K, at no pressure. 1 more of this film's cells was dropped for beginning to crystallise. r²SCAN relaxed the cells to zero pressure, though a cube keeps a shear stress of about 1 GPa, and aged them: it put a vacancy (neutral, and +2) or a proton at each O, or a hydride beside each metal atom, relaxed, undid that and relaxed again, and kept any form that was over 0.04 eV lower with no O–O or metal–metal bond. A wider search can still find lower ones. A sputtered or ALD film isn't made so, and its structure may differ.", "known_errors": "An initial-state shift can have the wrong sign beside a defect: in our first 450 or so defects, r²SCAN's hole added 0.4 to 1.0 eV at a hydroxyl, and took 0.3 to 1.0 eV from a metal with trapped electrons, 0.2 ± 0.1 from a hydride's metal and 0.1 ± 0.2 from an O beside a vacancy. Beside a charged defect that was alone, with no free carriers, the shifts would be roughly 0.2 eV higher for each positive charge and lower for each negative one, which can be 100% of them, and that isn't added. The few drawn atoms leave the zero of the shifts with a hole unsure by about 0.04 eV, or 8% of a shift of 0.5 eV. In five defects' cells, a cutoff of 600 eV or four k-points moved r²SCAN's shifts by at most 0.01 eV, or 2% of their mean size. Between gases, such shifts were within about 5% of those of PySCF with all electrons, though each metal had only two or three gases. No larger cell was tried, and no second code has repeated a film.", "lab_check": "Against hydroxyls' measured O 1s shifts in eight crystalline hydroxides and oxyhydroxides, r²SCAN's were 14% (0.16 eV) off on average, mostly too small, which passes our bar of 25%. LAK's and HSE06's were 12% off. In amorphous InGaZnO₄, ZnGa₂O₄ and ZnAl₂O₄, seven separations of O 1s from a metal's line, less the same in that metal's own oxide, were 92% (0.23 eV) off in r²SCAN, which misses that bar, though the sources themselves scatter by 0.1 to 0.3 eV. The shifts of metal–metal bonds in GaSe and InSe had the right sign and were 33% too small, but are too few for a test. No shift at a vacancy or a hydride was checked.", "series": "XPS shifts: added H atoms in amorphous In–Ga–Zn oxide (In:Ga:Zn = 2:1:2)", "cell": {"name": "cell 6, site 137", "atoms_with_no_defect": "In28 Ga14 Zn28 O91", "side_Å": 12.82, "film's_density_g/cm³": 6.03}, "charge": "−1", "hydrogen_is": "a hydroxyl", "atoms_within_4_Å_of_the_defect_or_described_below,_by_their_numbers_in_this_cell,_xyz_in_Å": "H 161: 0.00 0.00 0.00; O 104: -0.90 -0.42 0.09; O 93: 1.51 0.60 -0.54; Zn 64: -0.72 -2.34 -0.51; In 4: -1.66 0.00 -2.08; In 26: 2.08 1.23 1.39; In 23: -2.75 0.42 1.21; O 101: -0.60 -1.73 -2.46; O 118: -0.70 1.73 -2.46; Zn 59: 1.18 1.86 -2.19; O 108: 0.87 -3.02 0.25; O 114: 2.22 -0.69 2.18; In 20: 3.04 -0.58 -1.28; In 13: 0.89 -2.36 2.22; O 140: -3.32 -0.03 -0.88; In 6: -1.58 3.00 1.26; O 137: -1.20 -2.49 2.35; O 106: 0.95 1.48 3.30; O 92: -2.58 -2.98 -0.12", "about_this_form": ["Its H is bonded as at charge +1, and metals nearby trap the two further electrons. Except in Ga-rich films with no In, such forms nearly always lie over their site's form at +1 in HSE06, even with the Fermi level at the conduction edge.", "The film doesn't go back once this defect is undone, so its changes include a lasting rearrangement."], "atoms": [{"line": "O 1s of atom 104", "is": "a hydroxyl's O", "neighbours_(and_how_many_O_each_metal_has)": "Zn at 2.02 Å (5 O), In at 2.33 Å (5 O), In at 2.33 Å (5 O); H at 0.991 Å", "from_the_defect_Å": 0.99, "in_the_perfect_film": "In at 2.07 Å (5 O), In at 2.10 Å (6 O), In at 2.12 Å (5 O)", "moved_from_there_Å": 2.12, "initial-state_shift_in_r²SCAN_eV": 0.14, "of_which_the_change_from_the_perfect_film_eV": 0.1, "shift_with_the_hole_eV": {"r²SCAN": 0.59, "LAK": 0.7, "HSE06": 0.58}}, {"line": "In 3d of atom 6", "is": "a metal with a share of the trapped electrons", "neighbours": "O at 2.14, 2.20 and 2.27 Å; nearest metal In at 2.84 Å", "from_the_defect_Å": 3.62, "in_the_perfect_film": "O at 2.07, 2.14, 2.15, 2.15 and 2.24 Å; nearest metal Ga at 2.94 Å", "moved_from_there_Å": 0.76, "s_electrons_gained_in_r²SCAN": 0.22, "initial-state_shift_in_r²SCAN_eV": 0.48, "of_which_the_change_from_the_perfect_film_eV": 0.34, "shift_with_the_hole_eV": {"r²SCAN": -0.09, "LAK": -0.07, "HSE06": -0.11}}, {"line": "In 3d of atom 23", "is": "a metal with a share of the trapped electrons", "neighbours": "O at 2.17, 2.21, 2.28, 2.29 and 2.33 Å; nearest metal In at 2.84 Å", "from_the_defect_Å": 3.04, "in_the_perfect_film": "O at 2.10, 2.17, 2.19, 2.23, 2.26 and 2.33 Å; nearest metal Ga at 3.22 Å", "moved_from_there_Å": 0.46, "s_electrons_gained_in_r²SCAN": 0.06, "initial-state_shift_in_r²SCAN_eV": 0.48, "of_which_the_change_from_the_perfect_film_eV": 0.05, "shift_with_the_hole_eV": {"r²SCAN": 0.05, "LAK": 0.04, "HSE06": 0.01}}], "other_atoms_within_4_Å": {"columns": "the atom (and its neighbours), its distance from the defect in Å, its initial-state shift in r²SCAN, and the change in that from the perfect film, in eV", "rows": ["O 93 (In2Zn) 1.71 -0.03 0.31", "Zn 64 (5 O, was 4 O) 2.50 -0.32 -0.68", "In 4 (5 O, was 4 O) 2.66 -0.25 -0.41", "In 26 (5 O) 2.79 0.42 0.39", "O 101 (InGaZn2) 3.07 0.04 -0.43", "O 118 (InZn2) 3.09 -0.40 -0.24", "Zn 59 (4 O) 3.11 -0.27 0.13", "O 108 (In2Zn) 3.15 -0.47 -0.25", "O 114 (In3Zn) 3.19 -0.07 0.19", "In 20 (4 O) 3.35 0.10 0.09", "In 13 (5 O) 3.36 -0.17 0.05", "O 140 (In3Zn) 3.44 -0.20 -0.43", "O 137 (InGa2, was In2Ga2) 3.63 -0.21 -0.39", "O 106 (In2Zn2) 3.74 -0.06 0.05", "O 92 (InGaZn2) 3.94 0.08 -0.21"]}, "initial-state_shifts_in_r²SCAN_of_the_cell's_90_O_other_than_a_hydroxyl's": {"mean_change_from_the_perfect_film_of_the_9_within_4_Å_eV": -0.16, "greatest_eV": {"here": 0.66, "at_the_same_sites_in_the_perfect_film": 0.73}, "number_over_+0.8_eV": {"here": 0, "at_the_same_sites_in_the_perfect_film": 0}}, "rough_addition_to_the_shifts_beside_the_defect_if_it_were_alone,_with_no_background_or_free_carriers,_as_a_point_charge_in_the_film's_calculated_static_permittivity_eV": -0.2, "mean_seconds_for_one_hole_on_16_vCPUs,_with_the_last_two_starting_from_r²SCAN's_orbitals": {"the start in PBEsol": 226, "r²SCAN": 356, "LAK": 506, "HSE06": 2304}, "run_times": ["r²SCAN ground state, with core levels and field gradients, in VASP, 2 runs (161 to 162 atoms): 481 to 740 s each on 16 vCPUs (AMD EPYC, Intel Xeon).", "single points with a core hole in r²SCAN, then LAK, then HSE06, in VASP, 3 runs (162 atoms): 2,855 to 3,734 s each on 16 vCPUs (AMD EPYC).", "LAK ground state, with core levels and field gradients, in VASP (162 atoms): 687 s on 16 vCPUs (Intel Xeon).", "HSE06 ground state, with core levels and field gradients, in VASP (162 atoms): 4,075 s on 16 vCPUs (AMD EPYC)."]}